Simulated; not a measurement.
{"formula": "FePd6Al", "space_group": "Cmmm", "property": "Bader charges", "method": {"name": "r²SCAN, with Bader's analysis of the density", "program": "our DFT code", "known_error": "In our tests on over 100 crystals, our DFT code's and VASP's mean charges of an element differed by 0.01 e in the median, and by about 0.3 e at most, in perchlorates, where our DFT code's match a calculation with all the electrons."}, "notes": ["Sites are numbered by element in the order of the structure's list, and are given only where an element's atoms differ by 0.05 e or more.", "A Bader charge is not an oxidation state: in a salt it's usually smaller, and in an alloy it also counts how the atoms share the space.", "Our own script averages the atoms' charges, and gives any maximum of the density on a bond between two like atoms of a non-metal or metalloid to those atoms.", "Electrons between the atoms, as in an electride, count as an atom's unless the density has a maximum there.", "The remaining notes are on the crystal's structure and ground state.", "r²SCAN puts the magnetic metals Cr, Fe and Co too low in energy beside many of their compounds, so one that has been made can seem unstable, most of all where that element is among its competing phases.", "r²SCAN can give a metal moments that are too large, or that the real one lacks, and can choose the wrong order."], "values": {"mean_charges_e": {"Fe": 0.84, "Pd": -0.46, "Al": 1.9}, "charges_of_unlike_sites_e": {"Pd1": -0.47, "Pd2": -0.63, "Pd3": -0.27}, "mean_basin_volumes_Å3": {"Fe": 10.7, "Pd": 16.5, "Al": 6.4}}, "structure": {"cell": {"a": 7.46, "b": 7.769, "c": 4.009}, "sites": [["Fe", "2a", 0, 0, 0], ["Pd", "4e", 0.25, 0.25, 0], ["Pd", "4h", 0.2943, 0, 0.5], ["Pd", "4j", 0, 0.208, 0.5], ["Al", "2b", 0.5, 0, 0]], "relaxed_in": "r²SCAN", "starting_structure": "a calculated one from the Alexandria database"}, "ground_state": {"method": "r²SCAN", "program": "our DFT code", "energy_above_hull_meV_per_atom": 25, "magnetic_order": "ferromagnetic"}, "run_times": {"this_property": ["Our DFT code, r²SCAN single point with Bader charges (8 atoms, 768 k-points, spin-polarised): 37 s on 16 vCPUs (AMD EPYC)."]}}